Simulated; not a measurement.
{"formula": "ThPtSn", "space_group": "F-43m", "property": "piezoelectric response", "method": {"name": "r²SCAN, from the Berry phases and stresses of strained cells, the Born charges and the vibrations at Γ, at 0 K", "program": "dft", "known_error": "In our tests of r²SCAN on three crystals like wurtzite, d₃₃ was 2 to 20% from the measured one, and a soft crystal's coefficients, or those whose electrons' and atoms' parts largely cancel, can be much further off."}, "notes": ["The coefficients are the independent ones of one domain, in Voigt's notation, with x along a and y in the plane of a and b. e is for a held strain, and d for a free crystal. Both change sign in the inverted crystal.", "The values leave out spin–orbit coupling.", "The remaining notes are on the crystal's structure and ground state.", "In an intermetallic compound, boride, carbide or silicide of a transition metal, the gap in r²SCAN can be too wide as well as too narrow.", "With spin–orbit coupling a gap in r²SCAN is usually too narrow, so it needn't be nearer the real one than the gap without."], "caution": "Some of these results are doubtful; see the notes after them.", "structure": {"cell": {"a": 6.797}, "sites": [["Th", "4a", 0, 0, 0], ["Pt", "4c", 0.25, 0.25, 0.25], ["Sn", "4b", 0.5, 0.5, 0.5]], "relaxed_in": "r²SCAN", "starting_structure": "a calculated one from the Materials Project"}, "values": {"largest_longitudinal_e_C_per_m2": 0.58, "largest_longitudinal_d_pC_per_N": 7.7, "largest_shear_d_pC_per_N": 13.3, "size_of_hydrostatic_d_pC_per_N": 0.0, "largest_longitudinal_g_mV_m_per_N": 34.4, "largest_thickness_coupling_k2_percent": 0.9, "largest_shear_thickness_coupling_k2_percent": 3.0, "largest_clamped_film_e31f_C_per_m2": 0.71, "largest_harvesting_figure_GPa": 2.3, "e_C_per_m2": {"e14": 0.51}, "d_pC_per_N": {"d14": 13.3}, "elastic_constants_GPa": {"C11": 198, "C12": 76.9, "C44": 38.0}}, "ground_state": {"method": "r²SCAN", "program": "dft", "energy_above_hull_meV_per_atom": 0, "magnetic_order": "none"}, "notes_on_the_results": {"notes": ["The longitudinal e is largest in size along [111], at +0.58 C/m². Of that, +0.02 comes from the electrons with the atoms held, and +0.56 from the atoms' shifts, to which the vibration at 108 cm⁻¹ (62% Pt, 23% Sn and 14% Th, by kinetic energy) gives +0.41.", "A plate's most nearly longitudinal thickness vibration has a coupling k² of up to 0.9%, with the plate's normal along [111]. Along it, the static permittivity with the cell held is 24.4, and the stiffness against stretching is 168 GPa. A shear thickness vibration's k² is up to 3.0%, with the normal along [110]. Its motion is along (x, y, z) = (0.00, 0.00, 1.00), with an e of 0.51 C/m² in size and a stiffness at zero field of 38.0 GPa. The static permittivity along that normal is 24.4.", "In a film that its substrate holds in the plane, the transverse coefficient e₃₁,f, which is the charge on its faces for a stretch in the plane, is up to 0.71 C/m² in size, with the film's normal along (x, y, z) = (0.43, 0.43, 0.80). With that normal, e₃₁,f is −0.71 C/m² for a stretch along (x, y, z) = (0.71, −0.71, 0.00), against −0.29 for one across that. Of the −0.71, −0.03 comes from the electrons with the atoms held, and −0.68 from the atoms' shifts, to which the vibration at 108 cm⁻¹ (62% Pt, 23% Sn and 14% Th, by kinetic energy) gives −0.50. The harvesting figure e₃₁,f²/ε is up to 2.3 GPa, with the normal along (x, y, z) = (0.43, 0.43, 0.80), where the film's relative permittivity is 24.8.", "In size, the largest longitudinal d is 7.7 pC/N, along [111]. The largest voltage coefficient g of a plate with electrodes on its faces, which is d over the free crystal's permittivity, both along its normal, is 34.4 mV m/N, along [111]. The largest shear coefficient of any cut is 13.3 pC/N in size, with the field along [001], and the shear in the plane normal to the field. The crystal isn't polar, so an equal pressure on all sides gives no polarisation.", "A run warned that its k-mesh is coarse for the Berry phase, since the states at two neighbouring points overlap by only 0.80. So e and the figures that follow from it may be off, by an amount that we haven't tested."]}, "run_times": {"this_property": ["r²SCAN DFPT Γ-point phonons, permittivity and Born charges with their ground state (3 atoms, 7×7×7 k-mesh, 12×12×12 k-mesh for the density and further k-points of its own for the field's response): 46 s on 4 vCPUs (AMD EPYC).", "r²SCAN single point with Berry-phase polarisation, 3 runs (3 atoms, 10×10×10 k-mesh): 9 to 19 s each on 4 vCPUs (AMD EPYC), summing to 46 s.", "Together these used 6.1 vCPU-minutes."]}}